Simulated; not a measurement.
{"formula": "Hf5Fe4Ir", "space_group": "P4/mmm", "property": "electric field gradients and quadrupole couplings", "method": {"name": "r²SCAN", "program": "dft", "known_error": "These runs use the DFT code's usual PAW data, as the ground state did."}, "notes": ["The gradients are for atoms at rest. Vzz is the tensor's principal value of largest size. A coupling is the size of eQVzz/h, for the isotope's tabulated quadrupole moment Q (Stone, IAEA, INDC(NDS)-0833, 2021). A site's number counts its element's sites in the structure's order.", "Spin–orbit coupling is left out, which can move the gradients at and beside Hf and Ir. In our tests it moved some heavy elements' by next to nothing, and Bi's in Bi₂Se₃ by over half.", "The gradients are those of the magnetic state, whose order, uneven filling of the orbitals or slight distortion can give a site a gradient or an asymmetry that the structure's symmetry forbids. Where it makes a site's atoms differ, the largest is given. An NQR line leaves out the hyperfine field of that order, which would split it.", "The remaining notes are on the crystal's structure and ground state.", "r²SCAN puts the magnetic metals Cr, Fe and Co too low in energy beside many of their compounds, so one that has been made can seem unstable, most of all where that element is among its competing phases.", "r²SCAN can give a metal moments that are too large, or that the real one lacks, and can choose the wrong order."], "caution": "Some of these results are doubtful; see the notes after them.", "values": {"sites": {"Hf1": {"Vzz_1e21_V_per_m2": 3.49, "asymmetry": 0.09, "isotope": "177Hf", "quadrupole_coupling_size_MHz": 285, "highest_NQR_line_MHz": 61.0}, "Hf2": {"Vzz_1e21_V_per_m2": 4.03, "asymmetry": 0.32, "isotope": "177Hf", "quadrupole_coupling_size_MHz": 329, "highest_NQR_line_MHz": 69.7}, "Hf3": {"Vzz_1e21_V_per_m2": -1.58, "asymmetry": 0.98, "isotope": "177Hf", "quadrupole_coupling_size_MHz": 129, "highest_NQR_line_MHz": 24.8}, "Fe1": {"Vzz_1e21_V_per_m2": -0.53, "asymmetry": 0.43}, "Fe2": {"Vzz_1e21_V_per_m2": 1.19, "asymmetry": 0.38}, "Ir": {"Vzz_1e21_V_per_m2": -8.5, "asymmetry": 0.54, "Vzz_axis": "along c", "isotope": "191Ir", "quadrupole_coupling_size_MHz": 168, "highest_NQR_line_MHz": 87.9}}}, "structure": {"cell": {"a": 3.154, "c": 15.979}, "sites": [["Hf", "1a", 0, 0, 0], ["Hf", "2g", 0, 0, 0.1961], ["Hf", "2g", 0, 0, 0.3924], ["Fe", "2h", 0.5, 0.5, 0.0989], ["Fe", "2h", 0.5, 0.5, 0.2983], ["Ir", "1d", 0.5, 0.5, 0.5]], "relaxed_in": "r²SCAN", "starting_structure": "a calculated one from the Alexandria database"}, "ground_state": {"method": "r²SCAN", "program": "dft", "energy_above_hull_meV_per_atom": 77, "magnetic_order": "antiferromagnetic"}, "notes_on_the_results": {"notes": ["By Löwdin's projections in the DFT code, Ir's d orbitals hold 7.98 electrons, and dxy + dx²−y² − (dxz + dyz)/2 − dz² is +0.04, with z along the axis of Vzz. These counts move charge from anions to cations, so they compare only between sites with like neighbours, and to about 0.03 electron. A positive imbalance makes Vzz more positive, but uneven p orbitals, which aren't counted, often outweigh it.", "The gradient at Ir is less sure than the known error says.", "At Hf1, Hf2, Hf3, Fe1 and Fe2, a coarser mesh of k-points may change the gradient by up to a quarter, or by 0.04 × 10²¹ V/m² where it is small.", "Where the asymmetry is near 1, Vzz's sign and axis say little.", "The remaining notes are on the crystal's structure and ground state.", "In its magnetic order, a distortion strains the crystal by up to 0.8%, which is averaged out in the structure that is given."]}, "run_times": {"this_property": ["r²SCAN single point with electric field gradients (20 atoms, 588 k-points, spin-polarised): 4.1 min on 16 vCPUs (Intel Xeon).", "r²SCAN single point with electric field gradients on a coarser k-mesh as a check (20 atoms, 312 k-points, spin-polarised): 3.8 min on 16 vCPUs (Intel Xeon).", "r²SCAN single point (20 atoms, 288 k-points, spin-polarised): 3.5 min on 16 vCPUs (Intel Xeon).", "Together these used 3.0 vCPU-hours."]}}